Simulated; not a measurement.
{"formula": "Mg3Rh2Pd", "space_group": "P4/mmm", "property": "Bader charges", "method": {"name": "r²SCAN, with Bader's analysis of the density", "program": "our DFT code", "known_error": "In our tests on over 100 crystals, our DFT code's and VASP's mean charges of an element differed by 0.01 e in the median, and by about 0.3 e at most, in perchlorates, where our DFT code's match a calculation with all the electrons."}, "notes": ["A Bader charge is not an oxidation state: in a salt it's usually smaller, and in an alloy it also counts how the atoms share the space.", "Our own script averages the atoms' charges, and gives any maximum of the density on a bond between two like atoms of a non-metal or metalloid to those atoms.", "Electrons between the atoms, as in an electride, count as an atom's unless the density has a maximum there."], "values": {"mean_charges_e": {"Mg": 1.58, "Rh": -1.67, "Pd": -1.41}, "mean_basin_volumes_Å3": {"Mg": 5.2, "Rh": 24.9, "Pd": 24.6}}, "structure": {"cell": {"a": 3.113, "c": 9.3}, "sites": [["Mg", "1a", 0, 0, 0], ["Mg", "2g", 0, 0, 0.3262], ["Rh", "2h", 0.5, 0.5, 0.1656], ["Pd", "1d", 0.5, 0.5, 0.5]], "relaxed_in": "r²SCAN", "starting_structure": "a calculated one from the Alexandria database"}, "ground_state": {"method": "r²SCAN", "program": "our DFT code", "energy_above_hull_meV_per_atom": 1, "magnetic_order": "none"}, "run_times": {"this_property": ["Our DFT code, r²SCAN single point with Bader charges (6 atoms, 968 k-points): 9 s on 4 vCPUs (AMD EPYC)."]}}